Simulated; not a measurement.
{"series": "Crystals of M(C10H10F7O2)3(phen) (C10H10F7O2 is CC(C)(C)C(=O)C=C([O-])C(F)(F)C(F)(F)C(F)(F)F; phen is c1cnc2c(c1)ccc1cccnc12)", "what_changes": "the metal M, or the crystal's form", "about": "These values are gathered from the members' own records, and the series may have further members that aren't given here. A pair of members is compared in the methods that have both. The methods disagree on it if two put it in opposite orders, each by more than any stated margin, and it's otherwise too close to tell if one is within that margin. Signs are counted likewise. A percentage is null where the mean size is within the margin. Agreement between methods doesn't show that they're right.", "quantities": [{"quantity": "the static energy of sublimation, in kJ/mol", "methods_and_checks": ["Plane-wave PAW DFT in VASP 6.6.1, at 520 eV, without spin–orbit coupling. rev-vdW-DF2 relaxed the crystal, with its cell and in its starting symmetry unless a mode at Γ proved clearly unstable, and the free molecule. r²SCAN-D4, r²SCAN+rVV10 and, in all but the dearest crystals, PBE0-D4 are single points on those structures. The compound is taken to stay this crystal and to evaporate whole: melting, other crystal forms, the loss of a ligand and decomposition weren't calculated, so a value doesn't show that it can be sublimed. In a check against measurements, rev-vdW-DF2 met our marks for enthalpies and temperatures, but missed our mark for changes between like compounds. They're mostly halides, carbonyls, cyclopentadienyls and β-diketonates, with no amide or alkoxide. Some vibrations, single points and gases' shapes were redone after its first scores. On 69 measured crystals the enthalpy's mean error was 13% in rev-vdW-DF2, 13% in r²SCAN-D4, 19% in r²SCAN+rVV10 and 11% in PBE0-D4, with biases of +8%, +3%, +17% and +3%. Part of that is the measurements', as two of one compound differ by 13% on average, in the 39 that have several. In rev-vdW-DF2 the change between 92 like pairs was off by 14 kJ/mol (81% of its mean size), with the right sign in 40 of the 53 changes of 10 kJ/mol or more. On 29, the kelvins at which a measured pressure is reached were off by 8%, 12%, 8% and 12%, in that order of methods, and the pressures by a mean 1.0, 1.6, 1.0 and 1.7 powers of ten. For the 16 metal-organics, hypothetical packings included, log10 of the calculated pressure over the measured one averaged +1.2, +1.9, +0.1 and +2.4, and 9 M(acac)3's entropies of sublimation were 12 to 20% too high, which r²SCAN+rVV10's high enthalpies offset. Hypothetical packings were off by 24% in 25 enthalpies and 15% in 6 temperatures, in rev-vdW-DF2. The worst temperature, ZrBr4's, was off by -44%."], "members": [{"member": "Dy(C10H10F7O2)3(phen) in P2_1/c, COD 7224102", "rev-vdW-DF2": 197.1, "r²SCAN-D4": 177.5, "r²SCAN+rVV10": 220.8, "PBE0-D4": 162.5}, {"member": "Lu(C10H10F7O2)3(phen) in P2_1/c, hypothetical, packed as its analogue in COD 7224102", "rev-vdW-DF2": 196.2, "r²SCAN-D4": 175.4, "r²SCAN+rVV10": 219.4, "PBE0-D4": 161.4}], "agreement": {"margin": 2.0, "all methods": {"on_each_member's_sign": {"agree": 2, "disagree": 0}, "on_each_pair's_order": {"agree": 0, "disagree": 0, "too_close_to_tell": 1}}, "r²SCAN-D4 against rev-vdW-DF2": {"on_each_member's_sign": {"agree": 2, "disagree": 0}, "on_each_pair's_order": {"agree": 0, "disagree": 0, "too_close_to_tell": 1}, "mean_difference": -20.2, "mean_absolute_difference_as_percent_of_the_mean_size": 10.3, "mean_absolute_difference_in_changes_between_members_as_percent_of_their_mean_size": null}, "r²SCAN+rVV10 against rev-vdW-DF2": {"on_each_member's_sign": {"agree": 2, "disagree": 0}, "on_each_pair's_order": {"agree": 0, "disagree": 0, "too_close_to_tell": 1}, "mean_difference": 23.5, "mean_absolute_difference_as_percent_of_the_mean_size": 11.9, "mean_absolute_difference_in_changes_between_members_as_percent_of_their_mean_size": null}, "PBE0-D4 against rev-vdW-DF2": {"on_each_member's_sign": {"agree": 2, "disagree": 0}, "on_each_pair's_order": {"agree": 0, "disagree": 0, "too_close_to_tell": 1}, "mean_difference": -34.7, "mean_absolute_difference_as_percent_of_the_mean_size": 17.6, "mean_absolute_difference_in_changes_between_members_as_percent_of_their_mean_size": null}}}]}